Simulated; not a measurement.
{"formula": "BaVO(H2PO4)(PO4)·H2O", "space_group": "P2_1/c", "property": "orbital make-up of the electronic states", "method": {"name": "r²SCAN+U (U = 1 eV on V), with Löwdin's projections of the states", "program": "our DFT code", "known_error": "In our tests on eleven compounds of Cr to Ni, VASP's U, which acts on other orbitals than our DFT code's, gave the d states 1 to 9 points more of the valence edge, in one made the lowest empty state another band's, and moved the d states' centre up by up to 0.4 eV and the anion's p down by up to 0.6 in the five where those were compared, while another choice of orbitals often changes a share by 10 to 60% of itself."}, "notes": ["Our DFT code projects the states on free atoms' orbitals, made orthogonal by Löwdin's method, and our own script averages over energy, so counts and shares are approximate.", "A shell's centre is the mean energy of the middle 80% of its filled states, over all its element's atoms, and its marks are the means around their 10% and 90% points. Its count includes its share of the bonds, so a formally empty shell has one too.", "Energies are from the valence-band top, and states are counted down to −12 eV, or −17 for Ba 5p. A shell may have gaps between its marks, so its centre is a mean and needn't be a level. Weight in a distant band can pull a mark far out, and the centre too.", "The U lowers the filled states of the shell that it acts on and raises the empty ones, so these figures depend on its size.", "The shares of the highest filled and the lowest empty state are means over any states that are degenerate with them. Those within 0.3 eV can differ, since a flatter band nearby can outweigh that state.", "The rest of the states lies in shells that aren't named, such as most elements' outer s, or in no orbital, as between the atoms. Most metals' empty p shells aren't projected on, so their neighbours' counts and shares take in part of that weight.", "The empty d shell of Ba is projected on for the shares, and not for the counts.", "The d shell of Ba is wide enough to take in part of the neighbours' states, so its weight in the filled states can be too high.", "These states are calculated without spin–orbit coupling, which would split Ba 5p.", "The remaining notes are on the crystal's structure and ground state.", "r²SCAN+U can choose the wrong magnetic order, or give one to a crystal that really has none.", "A U can give moments to a compound with one d electron that really has none, as it does the metal SrVO₃, and VO₂, whose ions really pair."], "caution": "Some of these results are doubtful; see the notes after them.", "structure": {"cell": {"a": 10.879, "b": 6.415, "c": 13.975, "beta": 127.23}, "sites": [["Ba", "4e", 0.2058, 0.1393, 0.0525], ["V", "4e", 0.1855, 0.0167, 0.3175], ["H", "4e", 0.0698, 0.6651, 0.9506], ["H", "4e", 0.1408, 0.6432, 0.0859], ["H", "4e", 0.3614, 0.6603, 0.4727], ["H", "4e", 0.38, 0.5833, 0.2262], ["P", "4e", 0.1595, 0.5026, 0.2632], ["P", "4e", 0.4622, 0.6182, 0.1148], ["O", "4e", 0.0172, 0.0127, 0.337], ["O", "4e", 0.0737, 0.0114, 0.1729], ["O", "4e", 0.0881, 0.743, 0.0186], ["O", "4e", 0.2005, 0.1785, 0.8503], ["O", "4e", 0.2166, 0.7014, 0.3416], ["O", "4e", 0.2345, 0.0256, 0.7], ["O", "4e", 0.3276, 0.0153, 0.52], ["O", "4e", 0.3815, 0.0323, 0.3374], ["O", "4e", 0.4379, 0.6542, 0.5633], ["O", "4e", 0.4675, 0.6479, 0.2293]], "relaxed_in": "r²SCAN+U (U = 1 eV on V)", "starting_structure": "a calculated one from the Materials Project"}, "values": {"filled_shells": {"Ba 5p": {"electrons_per_atom": 6.0, "centre_eV": -11.61, "lower_mark_eV": -11.7, "upper_mark_eV": -10.5}, "V 3d": {"electrons_per_atom": 3.0, "centre_eV": -3.34, "lower_mark_eV": -6.7, "upper_mark_eV": -0.1}, "H 1s": {"electrons_per_atom": 0.4, "centre_eV": -8.44, "lower_mark_eV": -10.7, "upper_mark_eV": -5.4}, "P 3p": {"electrons_per_atom": 1.1, "centre_eV": -6.56, "lower_mark_eV": -8.7, "upper_mark_eV": -4.0}, "O 2p": {"electrons_per_atom": 5.0, "centre_eV": -4.28, "lower_mark_eV": -8.1, "upper_mark_eV": -2.1}}, "shares_within_0.3_eV_of_the_valence_band_top_percent": {"V 3d": 71, "O 2p": 26, "P 3p": 1, "the rest": 2}, "shares_within_0.3_eV_of_the_conduction_band_bottom_percent": {"V 3d": 71, "O 2p": 24, "Ba 5d": 1, "the rest": 3}, "shares_of_the_highest_filled_state_percent": {"V 3d": 68, "O 2p": 30, "P 3p": 1, "the rest": 1}, "shares_of_the_lowest_empty_state_percent": {"V 3d": 71, "O 2p": 23, "Ba 5d": 2, "the rest": 4}, "other_spins_edge_below_the_valence_band_top_eV": 1.52, "other_spins_edge_above_the_conduction_band_bottom_eV": 0.75, "top_and_bottom_have_opposite_spins": false}, "ground_state": {"method": "r²SCAN+U", "program": "our DFT code", "energy_above_hull_meV_per_atom": 0, "magnetic_order": "ferromagnetic", "kind_of_order_is_decided_in_this_method": false}, "notes_on_the_results": {"notes": ["What a shell has below the lowest energy that is counted, as in the 2s bands of N, O and F, is left out, so its count can be short. That limit may run through a band here, so the marks and centres of H 1s may depend on it.", "The highest energy at which Ba 5p holds most of the states is −11.47 eV, and the next band begins 0.65 eV above that.", "The remaining notes are on the crystal's structure and ground state.", "The magnetic order is undecided, since the lowest states are too close to rank with confidence.", "The electrons with a U may settle in several states, and this is the lowest that a search found in this cell."]}, "run_times": {"this_property": ["Our DFT code, r²SCAN+U single point with density of states, 2 runs (72 atoms, 36 k-points, 270-point k-mesh for the density of states, spin-polarised): 7.8 to 7.9 min each on 16 vCPUs (AMD EPYC).", "Of these, the runs added for the analysis of the shells (methods run: r²SCAN+U) used 2.1 vCPU-hours.", "Of these, the runs added for the analysis of the band edges (methods run: r²SCAN+U) used 2.1 vCPU-hours.", "A calculation may also rest on runs that weren't added for it."]}}